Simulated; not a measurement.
{"formula": "Sr3Al2SnO9", "space_group": "P-3m1", "property": "magnetic ground state among collinear orders", "method": {"name": "r²SCAN", "program": "dft", "known_error": "On oxides and halides that come out as metals without a U in our tests, it told rightly whether a magnet has a net moment or is an antiferromagnet in 25 of 44, and gave moments to 32 of 38 that have no magnetic order. Its competing phases and elements may have used any of our builds. Put on one zero, their energies agreed within 0.13 meV per atom in nine of ten, but about one magnetic run in fifty ended in another state."}, "notes": ["The moments are spins alone, and a site's is that within a sphere whose radius is about 0.4 of its atom's shortest bond.", "A label such as O1 counts that element's sites, in the structure's order.", "The values with spin–orbit coupling rest on a further run, with no atom moved and the spins started along c. All the others leave it out.", "r²SCAN can give a metal moments that are too large, or that the real one lacks, and can choose the wrong order."], "caution": "Some of these results are doubtful; see the notes after them.", "values": {"magnetic_order": "ferromagnetic", "kind_of_order_is_decided_in_this_method": true, "net_moment_μB_per_formula_unit": 2.0, "magnetisation_T": 0.13, "site_moments_μB": {"O1": 0.33, "O2": 0.15}, "spin_polarisation_at_fermi_level_percent": -89, "with_spin_orbit": {"sizes_of_spin_moments_μB": {"O": {"from": 0.15, "to": 0.33}}, "net_spin_moment_μB_per_formula_unit": 2.0}, "without_it_on_the_same_k_points": {"sizes_of_spin_moments_μB": {"O": {"from": 0.15, "to": 0.33}}, "net_spin_moment_μB_per_formula_unit": 2.0}, "list_of_orders": [{"order": "parallel spins", "energy_meV_per_magnetic_atom": 0}, {"order": "spins opposed in none of the O1–O1 pairs at 2.75 Å, none at 5.50 Å and all at 6.74 Å", "energy_meV_per_magnetic_atom": 5.5}, {"order": "spins opposed in 1/3 of the O1–O1 pairs at 2.75 Å, 2/3 at 5.50 Å and none at 6.74 Å (0.2 μB on O)", "energy_meV_per_magnetic_atom": 17.5}, {"order": "spins opposed in 1/3 of the O1–O1 pairs at 2.75 Å, 2/3 at 5.50 Å and all at 6.74 Å (0.2 μB on O)", "energy_meV_per_magnetic_atom": 19.2}]}, "structure": {"cell": {"a": 5.5, "c": 6.739}, "sites": [["Sr", "1a", 0, 0, 0], ["Sr", "2d", "1/3", "2/3", 0.3286], ["Al", "2d", "1/3", "2/3", 0.8381], ["Sn", "1b", 0, 0, 0.5], ["O", "3e", 0.5, 0, 0], ["O", "6i", 0.1723, 0.8277, 0.6769]], "relaxed_in": "r²SCAN", "starting_structure": "a calculated one from the Alexandria database"}, "ground_state": {"method": "r²SCAN", "program": "dft", "energy_above_hull_meV_per_atom": 90}, "notes_on_the_results": {"notes": ["By their coarse meshes of k-points, the list's energies can be several meV off.", "The polarisation is averaged over about 0.1 eV, and is negative since it favours the minority spin.", "This is the lowest state found from eight collinear starts. The list's distances and energies, per magnetic atom, are from rougher runs with fewer k-points, on the structure relaxed from parallel spins. With the full k-points, and relaxed only where that promised a gain, the best other state lies 4.7 meV per magnetic atom higher. The list leaves out further states, from +24 up. The atoms that count as magnetic here are 1/3 of the O.", "The ground state's Fermi level lies about 0.6 eV below a gap of about 4.3 eV, with 2 holes between them for every 15 atoms. The majority spin has a gap of 5.00 eV, with the Fermi level within 0.05 eV of its lower edge. The crystal's carriers and moments are those of holes in its anions' p bands. A functional without exact exchange spreads such holes too far, and so can a hybrid on the same symmetric structure. A real crystal would probably trap them, on single anions or in bonds between two, and not be a magnetic metal."]}}